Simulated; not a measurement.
{"material": "amorphous Ca₀.₈Si₀.₂O₁.₂ on monolayer WSe₂", "family": "amorphous insulators on monolayer channels", "design": {"channel": "WSe2", "host": "Ca", "guest": "Si", "share": 0.2, "nitrogen": 0}, "what": "one cell of amorphous Ca₀.₈Si₀.₂O₁.₂", "formula": "Ca40O60Si10", "method": "Quenched from the melt with the learned potential PET-MAD, which also gave the vibrations, and relaxed with its cell in r²SCAN (our DFT code). The gap with vibrations is from one snapshot, so its difference from the gap at rest is noisy. A gap is at Γ. It passes over one filled level for every 20 anions, and up to as many empty ones that are spread over fewer than ten atoms. Our DFT code is version 0.2.0, and VASP is version 6.6.1, in our patched build r10. PET-MAD gives forces in two ways, as the gradient of its energy and by a quicker direct prediction, which needn't agree with it. This cell was quenched with the gradient, and the glasses in the method's own check against measurements with the direct forces. The optical permittivity is from r²SCAN in VASP.", "check_against_measurements": {"summary": "This method failed its check, against 20 barriers for holes by photoemission on MoS₂ and WS₂ of one or more layers. A change of insulator was 1.31 eV off (root mean square), where 0.5 was allowed and predicting no change gives 1.28. The values were 1.0 eV off, and the worst, one each of TiO₂ and ZnO, 2.5 eV. Three changes of channel on silica were 0.95 eV off, against 0.57. Six conduction edges by internal photoemission were from 0.4 eV too low to 1.4 eV too high. These figures are from before hydrogen was tethered to the anions in the melt. The channel's gap, which the barrier for electrons subtracts, is unchecked, as are the density, the permittivity and the bonds.", "properties": {}}, "caveats": ["By our own rule, a cell is partly crystallised if its cations' strongest Bragg peak is over half a perfect crystal's. Glassy ones have 0.15 to 0.4 of it, and some lie between.", "The hybrid's gaps of these glasses can miss those of real films by about 2 eV either way. Silica's is 9.9 eV against a measured 8.9 (Afanas'ev and Stesmans, 2000)."], "quench_ps": 14.1, "partly_crystallised": false, "density_g_cm3": 2.84, "optical_permittivity_zz": 2.962, "gap_ev": {"r2scan": 3.705, "hse06": 4.663, "dielectric_dependent_pbe0": 6.163, "dielectric_dependent_pbe0_with_vibrations": 5.642}, "cations": {"Ca": {"anions_around": 5.425, "median_bond_angstrom": 2.354}, "Si": {"anions_around": 4.0, "median_bond_angstrom": 1.637}}, "largest_force_left_ev_angstrom": 0.026, "structure_from_learned_potential": {"lattice_angstrom": [[11.937, 0.0, 0.0], [0.0, 11.937, 0.0], [0.0, 0.0, 11.937]], "sites_fractional": [["O", 0.712, 0.8406, 0.5555], ["Ca", 0.3352, 0.6158, 0.4242], ["O", 0.2671, 0.2579, 0.3856], ["O", 0.9566, 0.7248, 0.5756], ["Ca", 0.214, 0.596, 0.7062], ["O", 0.8882, 0.5243, 0.2897], ["Ca", 0.232, 0.4702, 0.1274], ["O", 0.4015, 0.5378, 0.7763], ["O", 0.9866, 0.0349, 0.7572], ["Ca", 0.619, 0.6666, 0.553], ["O", 0.0859, 0.5002, 0.0032], ["Ca", 0.0758, 0.6864, 0.9487], ["O", 0.6904, 0.3361, 0.9116], ["Ca", 0.6234, 0.5291, 0.8023], ["O", 0.5811, 0.5989, 0.969], ["O", 0.0807, 0.0665, 0.1131], ["O", 0.2549, 0.7037, 0.5672], ["Ca", 0.0099, 0.1031, 0.9375], ["Ca", 0.9799, 0.2817, 0.3489], ["O", 0.7769, 0.5637, 0.5251], ["Si", 0.4339, 0.4547, 0.6705], ["Ca", 0.7435, 0.3745, 0.3272], ["Ca", 0.4334, 0.2923, 0.4864], ["Si", 0.7388, 0.9836, 0.9415], ["Ca", 0.552, 0.1595, 0.2748], ["O", 0.1178, 0.1678, 0.6405], ["O", 0.1552, 0.9518, 0.6206], ["O", 0.8591, 0.2846, 0.1926], ["Ca", 0.5518, 0.6881, 0.2395], ["Ca", 0.8701, 0.6179, 0.7035], ["O", 0.8696, 0.3217, 0.4904], ["O", 0.6955, 0.09, 0.1943], ["Ca", 0.8339, 0.753, 0.4413], ["O", 0.3771, 0.8274, 0.0611], ["O", 0.435, 0.217, 0.9191], ["Ca", 0.6008, 0.8742, 0.7273], ["O", 0.6022, 0.301, 0.4177], ["Ca", 0.8898, 0.8711, 0.704], ["O", 0.0159, 0.8814, 0.3837], ["Ca", 0.7218, 0.903, 0.2069], ["O", 0.4547, 0.3278, 0.7188], ["Ca", 0.5878, 0.1873, 0.7964], ["Ca", 0.4153, 0.8854, 0.3602], ["O", 0.9115, 0.2793, 0.8812], ["O", 0.5515, 0.2891, 0.1063], ["Si", 0.7968, 0.3296, 0.8248], ["O", 0.4337, 0.8672, 0.8301], ["Ca", 0.2615, 0.897, 0.9285], ["Ca", 0.1666, 0.3555, 0.6122], ["O", 0.3357, 0.451, 0.5758], ["O", 0.2833, 0.4717, 0.3129], ["O", 0.5738, 0.0609, 0.6479], ["O", 0.3681, 0.1332, 0.5856], ["Ca", 0.4229, 0.6938, 0.9151], ["Si", 0.1125, 0.0463, 0.7088], ["O", 0.2621, 0.0064, 0.3166], ["O", 0.2225, 0.7365, 0.8333], ["O", 0.5466, 0.8751, 0.2289], ["O", 0.4139, 0.1182, 0.1253], ["O", 0.8303, 0.9785, 0.3417], ["O", 0.4982, 0.6924, 0.4099], ["O", 0.8191, 0.5723, 0.0841], ["Si", 0.2903, 0.7433, 0.127], ["Ca", 0.3114, 0.8425, 0.6858], ["Si", 0.4361, 0.2338, 0.056], ["O", 0.1943, 0.0469, 0.82], ["Ca", 0.1316, 0.9134, 0.2291], ["Ca", 0.9141, 0.1813, 0.6286], ["Ca", 0.2089, 0.0879, 0.4706], ["O", 0.6976, 0.8772, 0.0188], ["O", 0.8109, 0.4557, 0.7772], ["O", 0.1058, 0.4007, 0.4378], ["Si", 0.4696, 0.0434, 0.5604], ["O", 0.1259, 0.3384, 0.2314], ["O", 0.3226, 0.6212, 0.0738], ["Ca", 0.0436, 0.4138, 0.8434], ["Ca", 0.7208, 0.2034, 0.0549], ["Ca", 0.3532, 0.396, 0.897], ["Ca", 0.5132, 0.957, 0.0608], ["O", 0.0164, 0.1015, 0.3714], ["O", 0.9232, 0.7271, 0.8488], ["O", 0.7566, 0.2509, 0.7186], ["Si", 0.2008, 0.3713, 0.3443], ["O", 0.6346, 0.073, 0.9404], ["O", 0.4273, 0.9152, 0.5626], ["O", 0.7584, 0.9393, 0.8159], ["O", 0.6703, 0.5248, 0.2358], ["O", 0.8444, 0.0479, 0.0034], ["Ca", 0.6423, 0.4592, 0.0618], ["Ca", 0.1083, 0.7991, 0.5201], ["Ca", 0.8967, 0.0955, 0.1906], ["Ca", 0.2318, 0.1578, 0.1959], ["O", 0.5533, 0.4945, 0.6209], ["O", 0.1665, 0.7905, 0.084], ["O", 0.8991, 0.0126, 0.542], ["O", 0.6792, 0.6927, 0.7533], ["O", 0.2956, 0.7492, 0.2629], ["O", 0.7672, 0.7196, 0.2562], ["Ca", 0.9543, 0.5072, 0.496], ["Ca", 0.7096, 0.3864, 0.573], ["O", 0.0512, 0.4923, 0.6715], ["O", 0.33, 0.3193, 0.0757], ["Ca", 0.7024, 0.0097, 0.4926], ["Ca", 0.9568, 0.4354, 0.1238], ["Ca", 0.314, 0.1859, 0.7654], ["Ca", 0.7551, 0.7137, 0.9369], ["Si", 0.9442, 0.9934, 0.4146], ["Si", 0.791, 0.5916, 0.2178], ["O", 0.5173, 0.0637, 0.4334], ["O", 0.2127, 0.3426, 0.7983]]}, "structure_after_r2scan": {"lattice_angstrom": [[12.131, 0.422, -0.281], [0.422, 11.552, 0.046], [-0.281, 0.046, 11.885]], "sites_fractional": [["O", 0.7072, 0.8657, 0.5627], ["Ca", 0.3419, 0.6093, 0.4242], ["O", 0.2614, 0.2587, 0.4248], ["O", 0.9446, 0.735, 0.5713], ["Ca", 0.2216, 0.5846, 0.6982], ["O", 0.9047, 0.5215, 0.2904], ["Ca", 0.2141, 0.4683, 0.139], ["O", 0.4115, 0.5282, 0.7809], ["O", 0.9833, 0.0434, 0.7472], ["Ca", 0.6041, 0.6915, 0.5584], ["O", 0.0874, 0.4922, 0.9875], ["Ca", 0.0804, 0.6852, 0.9322], ["O", 0.699, 0.3305, 0.9174], ["Ca", 0.6201, 0.5321, 0.8049], ["O", 0.5807, 0.6019, 0.9747], ["O", 0.086, 0.0572, 0.1037], ["O", 0.2624, 0.7065, 0.5664], ["Ca", 0.9948, 0.0921, 0.9334], ["Ca", 0.9672, 0.3241, 0.3257], ["O", 0.7675, 0.5857, 0.5328], ["Si", 0.4391, 0.4512, 0.6669], ["Ca", 0.7178, 0.3011, 0.3136], ["Ca", 0.442, 0.2605, 0.5013], ["Si", 0.736, 0.9825, 0.9435], ["Ca", 0.5302, 0.0977, 0.26], ["O", 0.1063, 0.1778, 0.636], ["O", 0.1641, 0.9533, 0.6438], ["O", 0.8521, 0.2866, 0.1677], ["Ca", 0.5652, 0.6919, 0.232], ["Ca", 0.8673, 0.6233, 0.7031], ["O", 0.8572, 0.3347, 0.4713], ["O", 0.7095, 0.1054, 0.2424], ["Ca", 0.8111, 0.7647, 0.4451], ["O", 0.3795, 0.8087, 0.0685], ["O", 0.445, 0.2516, 0.9174], ["Ca", 0.6035, 0.8832, 0.7383], ["O", 0.6162, 0.2596, 0.4527], ["Ca", 0.8763, 0.8882, 0.6933], ["O", 0.0782, 0.9285, 0.4167], ["Ca", 0.7372, 0.9055, 0.1994], ["O", 0.4702, 0.3135, 0.692], ["Ca", 0.6024, 0.1985, 0.7951], ["Ca", 0.4168, 0.8772, 0.3546], ["O", 0.9219, 0.2841, 0.9016], ["O", 0.5449, 0.2815, 0.1232], ["Si", 0.8063, 0.34, 0.8385], ["O", 0.4286, 0.8828, 0.8513], ["Ca", 0.251, 0.9033, 0.9345], ["Ca", 0.1751, 0.3525, 0.5972], ["O", 0.3352, 0.4584, 0.5754], ["O", 0.2803, 0.4632, 0.3188], ["O", 0.5657, 0.0688, 0.6525], ["O", 0.352, 0.0987, 0.6016], ["Ca", 0.4203, 0.6909, 0.9143], ["Si", 0.1102, 0.0593, 0.7152], ["O", 0.2713, 0.0105, 0.3039], ["O", 0.2304, 0.7329, 0.8284], ["O", 0.5548, 0.9006, 0.2252], ["O", 0.4135, 0.1067, 0.096], ["O", 0.8913, 0.9347, 0.3072], ["O", 0.4982, 0.6965, 0.3956], ["O", 0.807, 0.5623, 0.0882], ["Si", 0.2885, 0.7275, 0.1199], ["Ca", 0.3203, 0.8408, 0.6904], ["Si", 0.4354, 0.2379, 0.0534], ["O", 0.1815, 0.0726, 0.8354], ["Ca", 0.1421, 0.9019, 0.2341], ["Ca", 0.9144, 0.1956, 0.5986], ["Ca", 0.1993, 0.0777, 0.4664], ["O", 0.7012, 0.8663, 0.0089], ["O", 0.8186, 0.4782, 0.822], ["O", 0.0992, 0.4181, 0.4313], ["Si", 0.4648, 0.0225, 0.5727], ["O", 0.1352, 0.3225, 0.2371], ["O", 0.3158, 0.6007, 0.0612], ["Ca", 0.0548, 0.3986, 0.8268], ["Ca", 0.7112, 0.195, 0.0696], ["Ca", 0.3305, 0.4288, 0.9191], ["Ca", 0.5068, 0.9379, 0.0289], ["O", 0.991, 0.1298, 0.3661], ["O", 0.9199, 0.739, 0.8445], ["O", 0.774, 0.2785, 0.7186], ["Si", 0.1988, 0.3672, 0.3541], ["O", 0.6259, 0.0729, 0.9514], ["O", 0.4596, 0.8835, 0.5854], ["O", 0.7566, 0.9669, 0.8128], ["O", 0.6812, 0.5032, 0.2473], ["O", 0.836, 0.0387, 0.0183], ["Ca", 0.6405, 0.4524, 0.0689], ["Ca", 0.102, 0.8001, 0.549], ["Ca", 0.9195, 0.0971, 0.1873], ["Ca", 0.2316, 0.1527, 0.174], ["O", 0.5482, 0.5065, 0.6202], ["O", 0.1678, 0.7878, 0.071], ["O", 0.8854, 0.0184, 0.5185], ["O", 0.6717, 0.6987, 0.7581], ["O", 0.2875, 0.7352, 0.2561], ["O", 0.7561, 0.7105, 0.2572], ["Ca", 0.944, 0.5196, 0.4907], ["Ca", 0.7034, 0.4025, 0.5549], ["O", 0.0463, 0.4974, 0.6662], ["O", 0.3224, 0.3173, 0.0801], ["Ca", 0.686, 0.0523, 0.4977], ["Ca", 0.9372, 0.419, 0.0673], ["Ca", 0.327, 0.1875, 0.7774], ["Ca", 0.7645, 0.6944, 0.9375], ["Si", 0.9579, 0.0015, 0.4068], ["Si", 0.7924, 0.5751, 0.2257], ["O", 0.4929, 0.0514, 0.4419], ["O", 0.2298, 0.3594, 0.7846]]}, "run_times": ["r²SCAN and HSE06 on the channel in our DFT code, 2 runs (3 to 12 atoms): 24 to 45 s each on 16 vCPUs (AMD EPYC, Intel Xeon).", "melt and quench of the film with PET-MAD, 16 runs (144 atoms): 2,120 to 3,485 s each on 4 vCPUs (AMD EPYC).", "relaxation of the sheet on the film with PET-MAD and D3, 16 runs (180 atoms): 430 to 1,348 s each on 4 vCPUs (AMD EPYC).", "r²SCAN+rVV10 relaxation of the stack in our DFT code, 16 runs (180 atoms): 93 to 253 s each on 16 vCPUs (AMD EPYC, Intel Xeon).", "melt, quench and vibrations of the glass with PET-MAD, on its energy's gradient, 6 runs (110 atoms): 2,086 to 2,393 s each on 4 vCPUs (Intel Xeon).", "r²SCAN relaxation of the glass in our DFT code, 6 runs (110 atoms): 94 to 356 s each on 16 vCPUs (AMD EPYC, Intel Xeon).", "levels of the glass in our DFT code, once with HSE06 and twice with dielectric-dependent PBE0, 6 runs (110 atoms): 266 to 454 s each on 16 vCPUs (AMD EPYC, Intel Xeon)."]}